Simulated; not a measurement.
{"formula": "MoS2", "space_group": "P6_3/mmc", "property": "point defect", "of": {"defect": "S vacancy"}, "method": {"name": "HSE06 supercell at one k-point, with the atoms relaxed from where r²SCAN+rVV10 left them after a search in PBEsol, and corrected for its size, with r²SCAN+rVV10's changes of energy in a larger supercell of 114 atoms", "program": "VASP 6.6.1, with our DFT code for the band gap and the permittivities, and pydefect 0.10.1 for the correction", "known_error": "Seven anion vacancies' levels were 0.5 eV from measured ones on average; those tests had no larger supercell and no relaxation in the hybrid."}, "notes": ["Charges from +2 to −2 were calculated, in a supercell of 54 atoms whose images lie 9.5 Å apart. There, at one mean-value k-point, away from Γ, VASP relaxed nine defect structures with PBEsol, and then, with r²SCAN+rVV10, the best at each charge that the defect held. A relaxation stops, often at its first step in the second functional, once it is predicted to gain under 4 meV more in the first or 8 meV in the second, and that gain is counted. One that runs out of steps may have up to 50 meV left. The size correction (after Kumagai and Oba) uses a static permittivity of 5.8 to 14.8 by axis."], "caution": "The crystal's structure or ground state is in some doubt; see the notes after the results.", "structure": {"cell": {"a": 3.173, "c": 12.435}, "sites": [["Mo", "2c", "1/3", "2/3", 0.25], ["S", "4f", "1/3", "2/3", 0.6249]], "relaxed_in": "r²SCAN+rVV10", "starting_structure": "a measured one from the Crystallography Open Database"}, "values": {"host_band_gap_eV": 1.45, "stable_charges": [0, -1], "transition_levels": [{"charges": "0/-1", "above_valence_band_eV": 0.86, "below_conduction_band_eV": 0.6}], "capture_of_a_carrier": {"charge_before": -1, "captures": "hole", "zero_phonon_line_eV": 0.86, "relaxation_energy_eV": 0.1, "mean_phonon_energy_meV": 28, "huang_rhys_factor": 3.4, "classical_barrier_to_nonradiative_capture_eV": 1.5, "emission_peak_if_radiative_eV": 0.76, "emission_width_at_300_K_eV": 0.17}}, "ground_state": {"method": "r²SCAN+rVV10", "program": "our DFT code", "energy_above_hull_meV_per_atom": 0, "magnetic_order": "none"}, "notes_on_the_results": {"notes": ["VASP then relaxed the perfect cell and three of the defect's structures in HSE06, on the same lattice but without dispersion forces. The perfect cell's atoms moved by up to 0.02 Å, which gained 0.19 eV, and the defect's structures were given the same moves beforehand. The valence-band top is the perfect cell's highest level, moved by r²SCAN's step from its k-point to the true top. The gap of 1.45 eV is HSE06's by our DFT code on r²SCAN's structure, less the 0.02 eV by which relaxing narrowed it at the cell's k-point.", "With r²SCAN+rVV10, VASP also relaxed the states that are stable or nearly so in a larger supercell, of 114 atoms whose images lie 13.8 Å apart, and corrected them likewise. That changed their energies by −0.09 eV at 0, −0.16 eV at −1 and −0.16 eV at −2. HSE06 wasn't run in that cell, and its energies at those charges are given the same changes.", "As the Fermi level rises through the gap, the defect's charge goes from 0 to −1. (0/−1) lies 0.86 eV above the valence-band top and 0.60 eV below the conduction-band bottom. No positive state was found to be stable in the gap.", "Counting from the valence-band top, the study from r²SCAN+rVV10's energies, in HSE06's gap of 1.47 eV on r²SCAN's structure, has (0/−1) at 0.96 eV.", "At a charge of 0, its 3 nearest Mo (at first 2.39 Å away) move by under 0.05 Å on average. At a charge of −1, with one unpaired electron and 88% of the atoms' spin on three Mo, its 3 nearest Mo (at first 2.39 Å away) move by under 0.05 Å on average.", "The defect's own relaxation in HSE06 gained 0.00 eV at 0, 0.04 eV at −1 and 0.02 eV at −2.", "At a charge of −1 the defect can capture a hole from the valence-band top, which frees 0.86 eV. The atoms then move, by 1.3 amu^½ Å in mass-weighted distance, and give 0.10 eV to phonons, so the emission peaks at 0.76 eV. By the forces that set off that motion, the phonons' mean energy is 28 meV, and so the Huang–Rhys factor is 3.4. That makes the band 0.12 eV wide at half its height in the cold, and 0.17 eV at 300 K. The two states' parabolas cross 1.5 eV up, which is the classical barrier to capture without light. Any error in HSE06's gap passes into these energies. Stiff modes rule the phonons' mean energy, so the Huang–Rhys factor is a lower bound. In our one test, HSE06 put the emission of C in GaN 0.6 eV too low.", "The remaining notes are on the crystal's structure and ground state.", "At its size, the gap in r²SCAN+rVV10 is typically 20 to 40% too narrow, by our tests, and can be under half the real one."]}, "run_times": {"this_property": ["Our DFT code, r²SCAN single point, 2 runs (6 atoms): 4 s (98 k-points) and 9 s (432 k-points) on 4 vCPUs (Intel Xeon).", "Our DFT code, r²SCAN single point with band energies, 4 runs (6 atoms): from 7 s (98 k-points, bands at 8 k-points) to 11 s (98 k-points, bands at 79 k-points) on 4 vCPUs (Intel Xeon), summing to 34 s.", "Our DFT code, HSE06 single point with band energies (6 atoms, 243 k-points, bands at 4 k-points): 47 s on 16 vCPUs (Intel Xeon).", "Our DFT code, r²SCAN DFPT Γ-point phonons, permittivity and Born charges with their ground state (6 atoms, 243 k-points, 243-point k-mesh for the density and further k-points of its own for the field's response): 12 s on 16 vCPUs (Intel Xeon).", "pydefect, finite-size charge corrections, 14 runs: 2 to 3 s each on 4 vCPUs (AMD EPYC), summing to 30 s.", "Its runs, timed or not, include those on the perfect crystal, and the semilocal search for the defect's structures."]}}